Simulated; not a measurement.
{"title": "La dissolved in ZrN", "series": ["Guests in ZrN, on the Zr site", "La in conducting nitrides, on a metal's site"], "method": "Plane-wave PAW DFT in our DFT code, in a neutral periodic cell of the ideal crystal, of fixed size, at 0 K, with no zero-point energy or spin–orbit coupling. The learned potential PET-OMat-S 1.0 proposed starting structures, and gives none of the values. r²SCAN relaxed them with quicker settings: a 2×2×2 k-mesh, a smearing of 0.2 eV, coarser grids, larger cores for a host's late metals, and plane waves that fade out around 390 eV. r²SCAN's energies are single points at those structures, on a 6×6×6 mesh (interpolated from a coarser one) with that cutoff at 510 eV and a search for lower electronic and magnetic states, and are extrapolated from a smearing of 0.1 eV to none. PBEsol, RPBE and optB86b-vdW gave single points on the coarse mesh, with spin only where r²SCAN has moments and with those structures stretched to each one's own lattice, and take r²SCAN's correction for the mesh.", "definitions": "A solution energy is that of putting one guest atom in the crystal, and is positive where that costs energy. The guest comes from double hexagonal close-packed La. A removed host atom goes to a reservoir at either of two limits. Each is where the host meets that pure element (hexagonal close-packed Zr; N₂ gas) or, if that comes first, where the other element's vacancies cost nothing. Each method has its own limits, which are named as in r²SCAN. These are outer bounds, which ignore antisites, the host's other compounds and any that the guest would form. A relaxation volume is by how much the defect would swell a free crystal, from the cell's pressure. The strain energy is roughly what that swelling would take off the solution energy, and hasn't been taken off. A route's highest saddle includes the making of any vacancy, and so is its activation energy in equilibrium, along its easiest direction. Routes and sites that aren't listed aren't compared, and may be lower.", "known_errors": "These solution energies haven't been checked against measurements. In compounds, activation energies were on average 51% off the measured ones, and 9 of 10 were too high. That misses our mark for the values. In tests, a final mesh 1.6 times as dense moved 9 solution energies by 0.03 eV on average (0.9% of their size, and 0.06 eV at most). Cells of twice the size moved 15 solution energies by 0.05 eV on average (1.4% of their size, and 0.19 eV at most). VASP in our DFT code's place moved 9 solution energies by 0.01 eV on average (0.3% of their size, and 0.03 eV at most).", "host": {"name": "ZrN", "structure": "rock salt", "space_group": "Fm-3m (225)", "r²SCAN lattice constants, Å": [4.586, 4.586, 4.586], "r²SCAN bulk modulus, GPa": 262, "supercell": "128 sites, at least 12.97 Å from their images", "formation energy, eV per atom": {"r²SCAN": -1.94, "PBEsol": -1.94, "RPBE": -1.54, "optB86b-vdW": -1.95}, "r²SCAN mean Bader charges, e": {"Zr": 1.98, "N": -1.98}, "r²SCAN chemical potentials, in eV from the pure elements'": {"Zr-rich (where N vacancies cost nothing)": {"Zr": -0.4, "N": -3.48}, "N-rich (where Zr vacancies cost nothing)": {"Zr": -2.62, "N": -1.26}}}, "sites": {"on the Zr site": {"solution energy, eV": {"against pure Zr": {"r²SCAN": 2.03, "PBEsol": 2.2, "RPBE": 1.91, "optB86b-vdW": 2.05}, "Zr-rich (where N vacancies cost nothing)": {"r²SCAN": 1.63, "PBEsol": 1.73, "RPBE": 1.46, "optB86b-vdW": 1.66}, "N-rich (where Zr vacancies cost nothing)": {"r²SCAN": -0.59, "PBEsol": -1.24, "RPBE": -0.51, "optB86b-vdW": -1.16}}, "agreement": "r²SCAN, PBEsol, RPBE and optB86b-vdW put its value against pure Zr from 1.91 to 2.20 eV, a spread of 14% of r²SCAN's value.", "in r²SCAN": {"guest's nearest atoms' distances, Å": {"N": [2.45, 2.45, 2.45, 2.45, 2.45, 2.45]}, "guest's Bader charge, e": 1.44, "guest's Bader volume, Å³": 16.7, "guest's moment, μB": 0.0, "relaxation volume, Å³": 10.6, "those distances in the perfect crystal, Å": {"N": [2.29, 2.29, 2.29, 2.29, 2.29, 2.29]}, "guest's distance from the site, Å": 0.0, "largest move of a host atom, Å": 0.16, "strain energy of the fixed cell, eV": 0.06, "atoms around the guest (x y z from it, Å)": "N 0.00 0.00 2.45; N 2.45 0.00 0.00; N 0.00 0.00 -2.45; N 0.00 -2.45 0.00; N -2.45 0.00 0.00; N 0.00 2.45 0.00; Zr 2.31 0.00 -2.31; Zr 0.00 2.31 -2.31; Zr 2.31 -2.31 0.00; Zr 2.31 2.31 0.00; Zr -2.31 2.31 0.00; Zr -2.31 0.00 2.31; Zr 0.00 -2.31 2.31; Zr -2.31 0.00 -2.31; Zr -2.31 -2.31 0.00; Zr 2.31 0.00 2.31; Zr 0.00 -2.31 -2.31; Zr 0.00 2.32 2.31"}}}, "compared": {"Zr-rich (where N vacancies cost nothing)": {"each route's highest saddle over the guest on its lowest site, eV": {"by Zr vacancies": {"r²SCAN": 6.35, "PBEsol": 7.27, "RPBE": 5.83, "optB86b-vdW": 7.02}}}, "N-rich (where Zr vacancies cost nothing)": {"each route's highest saddle over the guest on its lowest site, or in a pair with a vacancy where that lies lower, eV": {"by Zr vacancies": {"r²SCAN": 4.19, "PBEsol": 4.34, "RPBE": 3.9, "optB86b-vdW": 4.25}}, "such a pair's depth under the lowest site, with its vacancy paid for and with no clusters, eV": {"on Zr sites": {"r²SCAN": 0.05, "PBEsol": 0.04, "RPBE": 0.05, "optB86b-vdW": 0.04}}}}, "run_times": ["r²SCAN relaxation of the perfect supercell, in our DFT code (128 atoms): 57 s on 16 vCPUs (AMD EPYC).", "r²SCAN single points at the full cutoff, on the fine mesh with a search for lower electronic states, and on the coarse mesh, in our DFT code (128 atoms): 1,172 s on 16 vCPUs (Intel Xeon).", "single points in PBEsol, RPBE, optB86b-vdW, in our DFT code (128 atoms): 121 s on 8 vCPUs (AMD EPYC).", "relaxations of a reference crystal or molecule in each functional, in our DFT code, 8 runs (2 to 4 atoms): 6 to 32 s each on 8 vCPUs (AMD EPYC).", "a search for single sites' forms with the learned potential PET-OMat-S 1.0, which only proposes structures (128 atoms): 45 s on 4 vCPUs (Intel Xeon).", "r²SCAN relaxations of one site, in our DFT code (128 atoms): 84 s on 8 vCPUs (AMD EPYC 9755).", "r²SCAN single points at the full cutoff, on the fine mesh with a search for lower electronic states, and on the coarse mesh, in our DFT code (128 atoms): 40 s on one H100.", "single points in PBEsol, RPBE, optB86b-vdW, in our DFT code (128 atoms): 15 s on one H100."]}